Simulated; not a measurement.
{"formula": "TaCo4B2", "space_group": "Cmmm", "property": "optical response and colour of a metal", "method": {"name": "r²SCAN", "program": "dft", "known_error": "In our tests on 21 metals, its reflectance near 633 nm missed the measured one by 4 percentage points in the median, but by 19 to 28 in copper, TiN and AuAl₂, and in an earlier test by 38 in VN."}, "notes": ["The spectrum is that of independent particles, without local fields or spin–orbit coupling. The free electrons' damping isn't calculated, but taken as 0.1 eV. The transitions between bands are smeared by 0.1 eV, and their lifetimes, which would smooth peaks and dips, are left out.", "A reflectance is a flat surface's at normal incidence, and the colour is that of its mirror reflection in daylight. They and ε are means over polarisations. The film is free-standing and has that mean ε, and the sunlight is AM1.5G. The sphere is far smaller than the wavelength, and a value for a range is a mean over photon energy.", "These are the figures of the magnetic order that is given, and can change much with that order. The plasma energy and colour can be far off if the moments are false.", "The lowest plasmon is taken as the first energy at which ε₁ rises through zero with an ε₂ under 2, or under 5 if that zero is sharp. The strongest peak of energy loss can lie far higher. Over 8 eV ε₁ often grazes zero, so the plasmon can be many eV wide, and another zero could have counted. Its energy hasn't been tested against measurement.", "The remaining notes are on the crystal's structure and ground state.", "r²SCAN puts the magnetic metals Cr, Fe and Co too low in energy beside many of their compounds, so one that has been made can seem unstable, most of all where that element is among its competing phases.", "r²SCAN can give a metal moments that are too large, or that the real one lacks, and can choose the wrong order."], "structure": {"cell": {"a": 3.363, "b": 12.197, "c": 3.367}, "sites": [["Ta", "2a", 0, 0, 0], ["Co", "4i", 0, 0.3201, 0], ["Co", "4j", 0, 0.1766, 0.5], ["B", "4j", 0, 0.4285, 0.5]], "relaxed_in": "r²SCAN", "starting_structure": "a calculated one from the Alexandria database"}, "values": {"unscreened_plasma_energy_of_free_electrons_eV": 4.57, "least_unscreened_plasma_energy_over_polarisations_eV": 4.13, "polarisation_of_plasmon_and_onset": "along a", "lowest_plasmon_eV": 19.99, "interband_onset_eV": null, "reflectance_percent": {"450 nm": 59, "550 nm": 58, "633 nm": 61, "650 nm": 62}, "permittivity_at_633_nm": {"ε1": -5.8, "ε2": 23}, "interband_ε2": {"0.5 eV": 80, "0.75 eV": 70, "1 eV": 53, "1.25 eV": 50, "1.5 eV": 41, "2 eV": 23, "3 eV": 17, "5 eV": 7.3}, "plasmonic_quality_−ε1/ε2_at_633_nm": 0.25, "colour_CIELAB": {"L*": 81, "a*": 2, "b*": 0, "C*": 2}, "sunlight_absorbed_by_an_opaque_piece_percent": 35, "daylight_through_a_10_nm_film_percent": 19, "width_of_hyperbolic_range_eV": 0.0, "absorption_of_a_small_sphere_in_water_um2_per_um3": {"400 to 700 nm": 13, "700 to 1350 nm": 3.6}, "mean_interband_ε2_from_800_to_2500_nm": 58}, "ground_state": {"method": "r²SCAN", "program": "dft", "energy_above_hull_meV_per_atom": 91, "magnetic_order": "ferromagnetic"}, "notes_on_the_results": {"notes": ["The free electrons' plasma energy is 4.57 eV (4.8 along a, 4.1 along b and 4.7 along c). The plasmon is given for light polarised along a, where the crystal conducts best. That polarisation's ε₁ first rises through zero at 2.31 eV, but with an ε₂ of 22 that is too damped to count as a plasmon. The lowest zero that is sharp, or has little loss, is the plasmon at 19.99 eV.", "For light polarised along a, the ε₂ of the transitions between bands is already over 1 at 0.3 eV, the lowest energy that is looked at, so no onset is given. A clear window, in which it stays under 1 just above the plasmon, is looked for only where the plasmon lies under 5 eV.", "At 633 nm, by axis, ε is −0.94 + 24i along a, −14 + 23i along b and −2.5 + 22i along c. Depending on the polarisation, it reflects 57% along a, 69% along b and 57% along c, a contrast of 12 points.", "The absorption of a small sphere of it in water has no strong, clear peak between 0.5 and 5 eV, but rises to 72 μm² per μm³ by 5 eV. The sphere's plasmon needs ε₁ near −3.5 and a small ε₂.", "From 0.81 eV to 1.30 eV, ε₁ is negative for one polarisation and positive for another, and that is the widest of several such stretches. But to count as hyperbolic it has to be larger in size than ε₂ in both, and no such range is 0.05 eV wide. Within that stretch it comes nearest at 1.16 eV, where ε is −11 + 39i along a, 6.4 + 64i along b and −8.0 + 50i along c."]}, "run_times": {"this_property": ["r²SCAN single point with independent-particle optics (7 atoms, 1,280 k-points, 640-point k-mesh for the optics, 97 bands, k·p interpolation between the k-points, spin-polarised): 55 s on 16 vCPUs (Intel Xeon)."]}}